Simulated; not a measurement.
{"formula": "IrSbAs", "space_group": "P2_1/c", "property": "relaxed structure and formation energy", "method": {"name": "r²SCAN", "program": "our DFT code", "known_error": "On compounds other than oxides and halides in our tests, it missed measured formation enthalpies by 0.06 eV per atom and volumes by 1.6% on average. Its competing phases and elements may have used any of our builds. Put on one zero, their energies agreed within 0.13 meV per atom in nine of ten, but about one magnetic run in fifty ended in another state."}, "notes": ["A learned potential took the relaxation's first steps, and DFT finished it. No distortion of lower symmetry was looked for, except any that an order of spins or orbitals brings, so the crystal may be unstable against one.", "The values with spin–orbit coupling rest on a further run, with no atom moved. All the others leave it out. In our tests on six compounds, our DFT code and VASP differed by 0.01 eV per atom on average in the coupling's effect on the formation energy.", "The hull is built from a list of measured and predicted phases of these elements, in the same method. Most of those were relaxed by a learned potential and then loosely by DFT, which in a few left the potential's cell as it was.", "In our tests the cohesive energies of 22 transition metals missed by 0.4 eV per atom on average, and a compound carries its elements' errors in proportion.", "The formation energy is relative to fcc Ir, rhombohedral Sb and black As (not its usual form).", "The relaxed crystal is itself among the listed phases, one from the Materials Project."], "caution": "Some of these results are doubtful; see the notes after them.", "structure": {"cell": {"a": 6.354, "b": 6.354, "c": 6.503, "beta": 113.93}, "sites": [["Ir", "4e", 0.2419, 0.0086, 0.2144], ["Sb", "4e", 0.1644, 0.6302, 0.3161], ["As", "4e", 0.3501, 0.1319, 0.6175]], "relaxed_in": "r²SCAN", "before_relaxation": {"source": "a calculated one from the Materials Project", "space_group": "P2_1/c", "cell": {"a": 6.403, "b": 6.399, "c": 6.554, "beta": 114.09}, "sites": [["Ir", "4e", 0.2422, 0.0095, 0.2143], ["Sb", "4e", 0.164, 0.6307, 0.3158], ["As", "4e", 0.3499, 0.1324, 0.6168]]}}, "values": {"formation_energy_eV_per_atom": -0.417, "energy_above_hull_meV_per_atom": 108, "cohesive_energy_eV_per_atom": 4.6, "band_gap_eV": 0.25, "gap_is_direct": false, "least_direct_gap_eV": 0.73, "density_g_per_cm3": 10.76, "volume_Å3_per_atom": 20.0, "magnetic_order": "none", "formation_energy_with_spin_orbit_eV_per_atom": -0.406, "band_gap_with_spin_orbit_eV": 0.25, "least_direct_gap_with_spin_orbit_eV": 0.72, "dimensions_of_bonding": 3, "is_polar": false, "nearest_neighbours_Å": {"Ir–As": 2.53, "Ir–Sb": 2.59}, "neighbours": {"Ir": "3 As (1 at 2.53, 1 at 2.54 and 1 at 2.55 Å) and 3 Sb (2 at 2.59 and 1 at 2.62 Å)", "Sb": "3 Ir (2 at 2.59 and 1 at 2.62 Å) and 3 As (1 at 2.66, 1 at 3.30 and 1 at 3.34 Å) [3 more As at 3.66 to 3.72 Å]", "As": "3 Ir (1 at 2.53, 1 at 2.54 and 1 at 2.55 Å) and 3 Sb (1 at 2.66, 1 at 3.30 and 1 at 3.34 Å) [AsIr₃Sb tetrahedron, angles 98 to 123°]"}, "shortest_distances_of_other_pairs_Å": {"Ir–Ir": 3.21, "Sb–Sb": 3.59}, "lowest_mixture_of_other_formulas": [{"formula": "IrAs2", "space_group": "P2_1/c", "share_of_atoms": 0.5, "formation_energy_eV_per_atom": -0.555, "structure_is_from": "the Materials Project"}, {"formula": "IrSb2", "space_group": "P2_1/c", "share_of_atoms": 0.5, "formation_energy_eV_per_atom": -0.434, "structure_is_from": "the Materials Project"}], "energy_above_that_mixture_meV_per_atom": 78}, "measured": ["Measured on IrAsSb (phase not stated): band gap 0.4 eV (ceramic, thermal gap, approximate, from data up to 800 K, resistivity vs temperature).", "Measured on IrAsSb (phase not stated): band gap 0.4 eV (ceramic, approximate thermal gap, sintered sample, data up to 800 K, resistivity versus temperature).", "Measured: density 11.04 g/cm³ (arsenopyrite, 298 K)."], "notes_on_the_results": {"notes": ["With a gap as narrow as this crystal's, r²SCAN can put the wrong valley lowest, as it does in Ge.", "Through its 3 As, Ir shares edges with 1 Ir and 1 Sb, and corners with 4 Ir (Ir–As–Ir 123°) and 7 Sb. Through its 3 As, Sb shares edges with 1 Ir and 1 Sb, and corners with 7 Ir and 4 Sb (Sb–As–Sb 131 to 143°).", "The crystal lies 108 meV per atom above another structure of this formula, one from Alexandria in space group P2_1/c too but with its atoms arranged differently. That structure has a formation energy of −0.524 eV per atom and 19.9 Å³ per atom, and is listed with 12 atoms in its primitive cell. On its own mesh of k-points, that structure's gap is 1.0 eV in r²SCAN (a full calculation, which looks between those k-points, may find it up to 1 eV narrower, or closed).", "No moments survive from a start with parallel spins.", "The band gap is indirect, from the zone-boundary point k = (0.5, 0, 0) to a point near k = (0.03, 0, 0.13). The least direct gap lies at the zone-boundary point k = (0.5, 0, 0). Here k is in the reciprocal axes of the conventional cell.", "In r²SCAN, a gap as narrow as this crystal's is often half the real one, or less."]}, "run_times": {"relaxation_and_ground_state": ["The learned potential PET-MAD, first guess at the structure, which DFT may not use (12 atoms): 15 s on 4 vCPUs (AMD EPYC).", "Our DFT code, r²SCAN single point, 4 runs (12 atoms): from 11 s (48 k-points) to 43 s (40 k-points, spin-polarised) on 4 vCPUs (Intel Xeon), summing to 2.1 min.", "Our DFT code, r²SCAN relaxation (12 atoms, 72 k-points, 8 steps): 10 s on 16 vCPUs (Intel Xeon).", "Our DFT code, r²SCAN single point with band energies, 2 runs (12 atoms, 96 k-points): 7 s (bands at 75 k-points) and 24 s (bands at 180 k-points) on 16 vCPUs.", "Our DFT code, r²SCAN+SOC single point with band energies (12 atoms, 48 k-points, bands at 15 k-points): 13 s on 16 vCPUs (AMD EPYC).", "Together these used 24 vCPU-minutes."]}}